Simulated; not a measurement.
{"step": "SiH3N(CH3)2* → SiH2N(CH3)2* + H*", "face": "ScSi(010)", "about": "Part of a network of reactions for the thermal atomic layer deposition of ScSi on itself. The slab was cut from the crystal at rev-vdW-DF2's lattice (a = 3.975, b = 9.870, c = 3.658 Å), and is 7.6 Å thick, with its lowest 50% of atoms held and Sc and Si outermost. In rev-vdW-DF2 it had the lowest surface energy of 26 endings of 9 low-index faces that aren't polar, each in its smallest cell, at chemical potentials midway between those of the film's equilibria with its two neighbouring solids. In rev-vdW-DF2's tests of this slab with Cl, CO and an adatom, a finer k-mesh than the energies' moved an energy of adsorption by up to 0.01 eV (0.6%), a wider cell (where the site was the same) by 0.007 eV (0.3%), and more held layers by 0.02 eV (1.1%), where the percentages are of those energies' mean size. Its low work function can bring the program's warning of density in the vacuum, but 7.5 Å more vacuum moved the energies of HN(CH₃)₂, CH₃ and Br by at most 0.001 eV (0.1% of their binding).", "method": "Plane-wave PAW DFT in our DFT code. rev-vdW-DF2 made the structures and vibrations, from starts that learned potentials proposed, and r²SCAN+rVV10, optB88-vdW and RPBE are single points on those structures. optB88-vdW is close kin to rev-vdW-DF2, so their agreement shows little, and RPBE has no dispersion, so it binds large fragments too weakly. A star marks what is adsorbed. Each fragment is alone in its cell on a clean face, where a film that grows is crowded and rough. Energies are electronic, with no zero-point energy unless they say so. The slab is Sc32Si32, with its lowest 32 atoms held, in a cell of 1.16 nm² by 25 Å, with a dipole correction. Its k-mesh is 2×2 shifted for structures and 3×3 for energies, which are extrapolated from a Gaussian smearing of 0.2 eV. Each energy had a search for lower electronic states. rev-vdW-DF2's also tested for a magnet, and the other methods have spin only where it found one. Wavenumbers are with the slab held still, so by the reduced mass the stretch of a bond to one of its atoms is too low, by up to about half where that atom is much the lighter. Reactants and products are each at their lowest found, and apart, from runs that aren't among those timed here. For a metal complex that any cycle doses, a whole silane, H2, O2, O3 and N2O, that is only among the forms in which it lands from the gas. Free molecules and solids were relaxed in rev-vdW-DF2 too, in cells and meshes of their own, and each method has one cutoff for them and the slab. Atoms count as bonded within 1.22 times the sum of their covalent radii plus 0.1 Å, and hollows of different stacking aren't told apart.", "search": "The learned potential PET-MAD began 18 scans and 40 guesses with the bonds half made, and refined the lowest, which it also tried at 24 other places. Another learned potential climbed from 32 copies of the lowest tops. DFT tried 3 of the lowest paths, and a lower one may exist. Moves between sites and conformers are taken to be faster than the step. One calculator jumped between all these structures, which is the likely cause of any warning on its trajectory's energy.", "known_errors": ["Against 15 barriers of small molecules on Ru, Rh, Ir and NiAl, derived from measurements (three are those of functionals that match molecular beams, one of them RPBE), the mean absolute error was 0.41 eV (46% of the mean size) in rev-vdW-DF2, 0.50 (55%) in r²SCAN+rVV10, 0.35 (39%) in optB88-vdW and 0.16 (18%) in RPBE. On average rev-vdW-DF2 put the 7 from the gas 0.56 eV (77%) too low, the 5 splittings on the surface 0.29 eV (31%) too low and the 3 recombinations 0.28 eV (22%) too high. In rev-vdW-DF2, 29 differences between them of over 0.2 eV (0.87 on average) were 58% off, and 86% had the right sign. So rev-vdW-DF2 missed our pass mark (0.2 eV and 25%, with differences under 50% off and 85% right in sign). RPBE met it. Trends between faces are barely tested. No measured case had a halogen, a precursor or a large ligand, or was on Mo or a silicide.", "A random 162 steps were searched again on PET-MAD alone, about three times as hard and from another seed. In rev-vdW-DF2 its top was over 0.1 eV lower (about 14% of a typical barrier) in 24, and that much higher in 11. Only 10 of the lower ones were converged saddles that lead to the products, and those were at most 0.5 eV lower.", "As a test of the program alone, VASP made r²SCAN+rVV10 single points on the same structures for 1099 steps of smaller fragments without spin. Its barriers differed from our DFT code's by a mean 0.004 eV (0.6% of their mean size), and by at most 0.03."], "outcome": "On the lowest proposed path DFT found no saddle, and its start relaxed straight to the products. The top is no stationary point: DFT relaxed it with its reacting coordinates held where PET-MAD's path was highest, and with springs on any other bond within the adsorbate that was about to part.", "top_above_the_free_molecule_eV": {"rev-vdW-DF2": -1.61, "r²SCAN+rVV10": -1.66, "optB88-vdW": -1.71, "RPBE": -0.61, "range": "1.10 eV, 79% of their mean size (0.10 eV without RPBE)", "signs": "agree"}, "reaction_energy_eV": {"rev-vdW-DF2": -0.15, "r²SCAN+rVV10": -0.1, "optB88-vdW": -0.26, "RPBE": -0.37, "range": "0.27 eV, 123% of their mean size (0.16 eV without RPBE)", "signs": "agree"}, "in_rev-vdW-DF2": {"apart": {"SiH3N(CH3)2*": "N to 1 Sc; Si to 4 Sc and 1 Si; H to 1 Sc (×3)", "SiH2N(CH3)2*": "N to 1 Sc; Si to 2 Sc", "H*": "H to 2 Sc"}, "along_the_path": {"top": {"eV_against_the_top_on_the_structures_mesh": 0.0, "parting_Si10–H12_Å": 2.68, "bonded": "N to 1 Sc; Si to 2 Sc; H to 2 Sc"}, "after": {"eV_against_the_top_on_the_structures_mesh": 0.0, "parting_Si10–H12_Å": 2.71, "bonded": "N to 1 Sc; Si to 2 Sc; H to 2 Sc"}}, "at_the_top": {"bonds_to_the_slab_Å": {"N5–Sc(s)": [2.28], "Si10–Sc(s)": [2.82, 3.12], "H12–Sc(s)": [2.04, 2.04]}, "own_bonds_Å": {"C1–N5": 1.47, "N5–C6": 1.48, "N5–Si10": 1.91, "Si10–H11": 1.51, "Si10–H13": 1.53}, "bader_charge_e": -1.3, "bader_charges_e": {"C1": 0.28, "N5": -1.35, "C6": 0.3, "Si10": 1.44}, "work_function_eV": {"clean": 2.93, "with_it": 3.41}, "d_band_centre_of_the_bonded_atoms_when_clean_eV": 1.38, "largest_move_of_a_slab_atom_Å": 0.33, "wavenumbers_cm-1": "46 80 93 137 167 187 243 268 286 328 368 419 504 580 728 796 867 895 900 987 1022 1066 1111 1129 1204 1363 1400 1419 1425 1443 1458 1928 2018 2832 2876 2899 2920 2927 3009", "structure_Å": "C1 0.00 0.00 2.72; H2 -0.04 0.21 3.81; H3 -0.25 0.94 2.19; H4 1.04 -0.31 2.48; N5 -0.95 -1.06 2.34; C6 -0.68 -2.25 3.17; H7 -0.84 -2.03 4.25; H8 0.37 -2.57 3.03; H9 -1.34 -3.07 2.89; Si10 -2.76 -0.43 2.45; H11 -3.36 -1.75 2.87; H12 -5.20 -0.45 1.37; H13 -2.62 0.28 3.80; Sc(s) -1.03 -1.64 0.14; Sc(s) -4.03 0.79 0.25; Sc(s) -6.33 -1.59 0.10"}}, "notes": ["Another path has a saddle in rev-vdW-DF2, at +0.19 eV from this top."], "run_times": ["a search for a fragment's poses with the learned potential PET-MAD (77 atoms): 629 s on 16 vCPUs (AMD EPYC).", "a search for a step's saddles with the learned potential PET-MAD (77 atoms): 1,232 s on 16 vCPUs (Intel Xeon).", "rev-vdW-DF2 search for a saddle and its ends in our DFT code, with the learned potential PET-MAD choosing the steps, 2 runs (77 atoms): 293 to 509 s each on 16 vCPUs (Intel Xeon).", "rev-vdW-DF2 relaxation of a slab in our DFT code (64 atoms): 66 s on 16 vCPUs (Intel Xeon).", "rev-vdW-DF2 single point on a slab in our DFT code, with a search for lower electronic states, 3 runs (64 to 77 atoms): 26 to 431 s each on 16 vCPUs (AMD EPYC, Intel Xeon).", "r²SCAN+rVV10 single point on a slab in our DFT code, with a search for lower electronic states, 2 runs (64 to 77 atoms): 99 to 135 s each on 16 vCPUs (AMD EPYC, Intel Xeon).", "optB88-vdW single point on a slab in our DFT code, with a search for lower electronic states, 2 runs (64 to 77 atoms): 34 to 56 s each on 16 vCPUs (AMD EPYC).", "RPBE single point on a slab in our DFT code, with a search for lower electronic states, 2 runs (64 to 77 atoms): 43 to 48 s each on 16 vCPUs (AMD EPYC, Intel Xeon).", "searches for saddles and their ends with a learned potential, and not DFT (77 atoms): 18 s on one shared H100.", "rev-vdW-DF2 force constants of an adsorbate by finite differences in our DFT code, 3 runs (77 atoms): 469 to 636 s each on 16 vCPUs (AMD EPYC, Intel Xeon)."]}